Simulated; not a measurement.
{"formula": "Sn3F8", "space_group": "P2_1/c", "property": "point defect", "of": {"defect": "F vacancy", "site": ["F", "4e", 0.2696, 0.6917, 0.4551]}, "method": {"name": "HSE06 supercell at one k-point, with the atoms held where r²SCAN+rVV10 left them after a search in PBEsol, and corrected for its size", "program": "VASP 6.6.1, with our DFT code for the band gap and the permittivities, and pydefect 0.10.1 for the correction", "known_error": "Seven anion vacancies' levels were 0.5 eV from measured ones on average."}, "notes": ["VASP then ran HSE06 on three of the defect's structures and on the perfect cell, with the atoms held. Those are the states that were stable in r²SCAN or might become so, and the hybrid hasn't tested any other charge. The valence-band top is the perfect cell's highest level, moved by r²SCAN's step from its k-point to the true top, and the gap of 4.5 eV is HSE06's by our DFT code. These values leave out spin–orbit coupling, which hardly changes the ground state's gap.", "The remaining notes are on the crystal's structure and ground state.", "The gap of a halide in r²SCAN+rVV10 is typically 25 to 35% too narrow, by our tests."], "caution": "Some of these results are doubtful; see the notes after them.", "structure": {"cell": {"a": 5.044, "b": 5.278, "c": 13.371, "beta": 112.07}, "sites": [["Sn", "2a", 0, 0, 0], ["Sn", "4e", 0.3165, 0.0501, 0.3326], ["F", "4e", 0.086, 0.1115, 0.753], ["F", "4e", 0.1114, 0.1813, 0.4458], ["F", "4e", 0.2696, 0.6917, 0.4551], ["F", "4e", 0.3052, 0.0408, 0.1441]], "relaxed_in": "r²SCAN+rVV10", "starting_structure": "a calculated one from the Materials Project"}, "values": {"host_band_gap_eV": 4.5, "stable_charges": [1, -1], "transition_levels": [{"charges": "+1/-1", "above_valence_band_eV": 2.05, "below_conduction_band_eV": 2.45}]}, "ground_state": {"method": "r²SCAN+rVV10", "program": "our DFT code", "energy_above_hull_meV_per_atom": 0, "magnetic_order": "none"}, "notes_on_the_results": {"notes": ["Charges from +3 to −1 were calculated, in a supercell of 88 atoms whose images lie 10.6 Å apart. There, at one mean-value k-point, away from Γ, VASP relaxed ten defect structures with PBEsol, and then, with r²SCAN+rVV10, the best at each charge that the defect held. A relaxation stops, often at its first step in the second functional, once it is predicted to gain under 4 meV more in the first or 8 meV in the second, and that gain is counted. One that runs out of steps may have up to 50 meV left. The size correction (after Kumagai and Oba) uses a static permittivity of 7 to 25 by axis. Of three sites it is on the one that is lowest at a charge of +1, by 0.14 and 0.20 eV in PBEsol. Its other charges were started only there, and on another site its levels may differ. Of the four sites that F has, only three were calculated.", "As the Fermi level rises through the gap, the defect's charge goes from +1 to −1. (+1/−1) lies 2.05 eV above the valence-band top and 2.45 eV below the conduction-band bottom. It takes more than one electron at once (negative U), and there the charge 0 lies 0.17 eV higher.", "Counting from the valence-band top, the study from r²SCAN+rVV10's energies, in the same gap, has (+1/−1) at 1.97 eV.", "At a charge of +1, its nearest Sn (at first 1.96 Å away) moves about 0.35 Å outwards. At a charge of −1, its nearest Sn (at first 1.96 Å away) moves about 0.4 Å inwards.", "HSE06 often makes so wide a gap too narrow, by a few tenths of an eV or, in the widest, by over 2 eV, so levels may lie further from one edge or both than is given, and one just inside the true gap may be missed."]}, "run_times": {"this_property": ["Our DFT code, r²SCAN single point (22 atoms, 32 k-points): 10 s on 4 vCPUs (AMD EPYC).", "Our DFT code, r²SCAN single point (22 atoms, 120 k-points): 9 s on 16 vCPUs (AMD EPYC).", "Our DFT code, r²SCAN single point with band energies, 2 runs (22 atoms, 32 k-points): 7 s (bands at 31 k-points) and 12 s (bands at 90 k-points) on 16 vCPUs (AMD EPYC).", "Our DFT code, r²SCAN single point with band energies (22 atoms, 60 k-points, bands at 4 k-points): 14 s on 4 vCPUs (AMD EPYC 9R45).", "Our DFT code, HSE06 single point with band energies (22 atoms, 18 k-points, bands at 4 k-points): 97 s on 16 vCPUs (Intel Xeon).", "Our DFT code, r²SCAN DFPT Γ-point phonons, permittivity and Born charges with their ground state (22 atoms, 32 k-points, further k-points of its own for the field's response): 2.0 min on 4 vCPUs (Intel Xeon 6975P-C).", "pydefect, finite-size charge corrections, 11 runs: 2 to 5 s each on 4 vCPUs, summing to 41 s.", "Its runs, timed or not, include those on the perfect crystal, and the semilocal search for the defect's structures."]}}